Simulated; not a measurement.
{"formula": "UB12", "space_group": "Fm-3m", "property": "surface energy and work function", "of": {"face": "(1 1 1)", "terminations": ["6 B, with 3 B at 1.46 Å beneath it as cut", "3 B, with U at 0.69 Å beneath it as cut"]}, "method": {"name": "r²SCAN on a slab", "program": "dft", "known_error": "In our r²SCAN tests on four faces of Fe and Ni, work functions were 0.25 to 1.0 eV too low, and Fe's mean surface energy matched measurement; other magnets' are untested."}, "notes": ["The slab was started in the crystal's magnetic order, and no other was tried at the face.", "Its f electrons can settle in other orbitals than the crystal's, which isn't checked directly. In our tests that moved a metal's surface energy by about 0.1 J/m², and made an oxide's far too high.", "The surface stress is rough: in our test on one face of a metal, it went from 0.8 to 1.9 N/m with the mesh and the thickness.", "The moments are sizes, for each element's outermost atoms, however deep those lie. Each is within a sphere whose radius is about 0.4 of its atom's shortest bond, so a change in that bond at the face changes the value by that alone.", "The cut breaks 25.0 B–B (1.79 Å) and 25.0 U–B (2.77 Å) bonds per nm², for the two new faces together.", "The slab's two sides differ, so its energy and stress are their means, and any pair of numbers is in the order of the terminations.", "The slab is bare and stoichiometric. A learned potential (PET-OMat) chose its cut and starting positions, from which r²SCAN relaxed it, with its middle held. A reconstruction may have been missed, and no other thickness was tried.", "The values leave out spin–orbit coupling.", "The remaining notes are on the crystal's structure and ground state.", "A partly filled 5f shell has several states in r²SCAN, and a calculation can end in one that is up to 0.1 eV per atom above the lowest, with another gap and another ranking of the magnetic orders. In our tests, r²SCAN's volumes for metals with moments on uranium ran from 4% too small to 7% too large.", "DFT can miss strong correlation in the 5f bands of uranium, so the real states at the Fermi level may be quite different."], "caution": "Some of these results are doubtful; see the notes after them.", "structure": {"cell": {"a": 7.449}, "sites": [["U", "4a", 0, 0, 0], ["B", "48i", 0.5, 0.1696, 0.1696]], "relaxed_in": "r²SCAN", "starting_structure": "a measured one from the Crystallography Open Database", "slab": {"atoms": 52, "thickness_A": 17.2, "surface_cell": {"a": 5.27, "b": 5.27, "gamma": 120.0}}}, "values": {"mean_surface_energy_J_per_m2": 3.18, "work_function_eV": [6.29, 4.7], "mean_tensile_surface_stress_averaged_over_directions_N_per_m": 0.7, "outer_atoms_move_out_from_slab_middle_A": [{"B": 0.01}, {"B": -0.15}], "moment_within_spheres_of_topmost_atoms_μB": [{"U": 1.17}, {"U": 1.47}], "their_moment_within_spheres_in_the_crystal_μB": [{"U": 0.92}, {"U": 0.92}]}, "measured": ["Measured on UB12 (Fm-3m): work function 2.96 eV (298 K).", "Measured on UB12 (Fm-3m): work function 2.89 eV (extrapolated to 0 K from linear high-temperature dependence)."], "ground_state": {"method": "r²SCAN", "program": "dft", "energy_above_hull_meV_per_atom": 0, "magnetic_order": "antiferromagnetic"}, "notes_on_the_results": {"notes": ["Those differ slightly, which adds to the error of any difference between the runs, and can by itself fail a check.", "The remaining notes are on the crystal's structure and ground state.", "The ground state's moments on uranium are the spins alone, without the orbital moments that spin–orbit coupling brings. The real moments on uranium, and their order, may be quite different, and in many such metals they vanish.", "Only some starts reach its moments, and DFT often gives such a metal moments that the real one lacks, so this one's may not be real.", "Spin–orbit coupling takes the ground state's density of states at the Fermi level from 0.24 to 0.30 per eV per atom.", "Spin–orbit coupling takes the ground state's largest spin moment from 0.92 to 0.44 μB."]}, "run_times": {"this_property": ["The learned potential PET-OMat, first guess at the structure, which DFT may not use (26 atoms): 12 s on 4 vCPUs (AMD EPYC).", "The learned potential PET-OMat, screening and relaxations of candidate slabs, 5 runs: from 10 s (at most 96 atoms) to 5.0 min (at most 200 atoms, 3 faces) on 16 vCPUs (AMD EPYC), summing to 13 min.", "r²SCAN relaxation in a fixed cell, 5 runs (spin-polarised, cell with vacuum): from 51 s (52 atoms, 49 k-points, 6 steps) to 20 min (104 atoms, 16 k-points, 15 steps) on 16 vCPUs, summing to 35 min.", "r²SCAN single point, 5 runs (spin-polarised): from 44 s (52 atoms, 121 k-points, cell with vacuum) to 3.1 min (78 atoms, 66 k-points, cell with vacuum) on 16 vCPUs (AMD EPYC), summing to 9.8 min.", "r²SCAN single point (26 atoms, 968 k-points, spin-polarised): 4.1 min on 4 vCPUs (Intel Xeon Platinum 8488C).", "r²SCAN single point, 2 runs (104 atoms, 36 k-points, spin-polarised, cell with vacuum): 40 to 51 min each on 16 vCPUs (AMD EPYC).", "Together these used 40 vCPU-hours.", "These runs were for 5 cuts of its faces together."]}}